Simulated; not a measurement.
{"formula": "SrMnAuP", "space_group": "P4/nmm", "property": "altermagnetism and spin splitting", "method": {"name": "r²SCAN", "program": "dft", "known_error": "Its classing of a given order agreed with a second analysis for all 137 antiferromagnets in our tests, so it is as sure as the calculated order and structure."}, "notes": ["In the calculated order, spins are opposed in all of the Mn–Mn pairs at 2.80 Å and in none at 3.96 Å. The real crystal's pattern can be another.", "The values leave out spin–orbit coupling.", "The remaining notes are on the crystal's structure and ground state.", "r²SCAN can give a metal moments that are too large, or that the real one lacks, and can choose the wrong order."], "values": {"is_altermagnet": false, "largest_spin_moment_within_a_sphere_μB": 3.6}, "structure": {"origin_choice": 2, "cell": {"a": 3.957, "c": 11.072}, "sites": [["Sr", "2c", 0.25, 0.25, 0.2699], ["Mn", "2a", 0.75, 0.25, 0], ["Au", "2b", 0.75, 0.25, 0.5], ["P", "2c", 0.25, 0.25, 0.8721]], "relaxed_in": "r²SCAN", "starting_structure": "a calculated one from the Alexandria database"}, "ground_state": {"method": "r²SCAN", "program": "dft", "energy_above_hull_meV_per_atom": 61, "magnetic_order": "antiferromagnetic"}, "notes_on_the_results": {"notes": ["It isn't an altermagnet, since a translation takes one spin's atoms to the other's, which makes the two spins' bands the same at every k-point. None of the orders that were searched is one."]}}